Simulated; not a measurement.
{"series": "Capture at the levels of Sn_Si–C_i in silicon", "what_changes": "the charge", "about": "These values are gathered from the members' own records, and the series may have further members that aren't given here. A pair of members is compared in the methods that have both. The methods disagree on it if two put it in opposite orders, each by more than any stated margin, and it's otherwise too close to tell if one is within that margin. Signs are counted likewise. A percentage is null where the mean size is within the margin. Agreement between methods doesn't show that they're right.", "quantities": [{"quantity": "the level above the valence band, in eV", "methods_and_checks": ["DFT, in supercells of 120 to 224 sites, with the screened hybrid HSE06, r²SCAN with 1/ε∞ of exact exchange (DD-r²SCAN), the middle-range hybrid HISS and plain r²SCAN. Each has its own band edges and its own curves, along the line between the two charges' minima. A small v is a vacancy. HSE06's levels passed their lab check, missing 55 measured ones, mostly in Si, Ge and GaN, by 0.13 eV on average (10% of the gap), while HISS's and r²SCAN's failed it. HSE06's differences within a host missed by 0.14 eV, nearly their own mean size, its only three in oxides were about 0.4 eV too shallow, and no gate oxide or silicon nitride was checked."], "members": [{"member": "(+1/0)", "HSE06": 0.32, "HISS": 0.5, "r²SCAN": 0.13}, {"member": "(0/-1)", "note": "Its own record has further notes.", "HSE06": 1.07, "HISS": 1.3, "r²SCAN": 0.76}]}, {"quantity": "the mean of the two charges' relaxation energies, in eV", "methods_and_checks": ["DFT, in supercells of 120 to 224 sites, with the screened hybrid HSE06, r²SCAN with 1/ε∞ of exact exchange (DD-r²SCAN), the middle-range hybrid HISS and plain r²SCAN. Each has its own band edges and its own curves, along the line between the two charges' minima. A small v is a vacancy. These missed their lab check: 20 in HSE06, mostly in GaN, were too large by 0.17 eV on average (53% of their mean), as an offset and not a factor, though changes within a host were good to 28%."], "members": [{"member": "(+1/0)", "HSE06": 0.11, "DD-r²SCAN": 0.1, "HISS": 0.13, "r²SCAN": 0.08}, {"member": "(0/-1)", "note": "Its own record has further notes.", "HSE06": 0.1, "DD-r²SCAN": 0.09, "HISS": 0.11, "r²SCAN": 0.08}], "agreement": {"margin": 0.03, "all methods": {"on_each_member's_sign": {"agree": 2, "disagree": 0}, "on_each_pair's_order": {"agree": 0, "disagree": 0}}, "DD-r²SCAN against HSE06": {"on_each_member's_sign": {"agree": 2, "disagree": 0}, "on_each_pair's_order": {"agree": 0, "disagree": 0}, "mean_difference": -0.01, "mean_absolute_difference_as_percent_of_the_mean_size": 9.5, "mean_absolute_difference_in_changes_between_members_as_percent_of_their_mean_size": null}, "HISS against HSE06": {"on_each_member's_sign": {"agree": 2, "disagree": 0}, "on_each_pair's_order": {"agree": 0, "disagree": 0}, "mean_difference": 0.015, "mean_absolute_difference_as_percent_of_the_mean_size": 14.3, "mean_absolute_difference_in_changes_between_members_as_percent_of_their_mean_size": null}, "r²SCAN against HSE06": {"on_each_member's_sign": {"agree": 2, "disagree": 0}, "on_each_pair's_order": {"agree": 0, "disagree": 0}, "mean_difference": -0.025, "mean_absolute_difference_as_percent_of_the_mean_size": 23.8, "mean_absolute_difference_in_changes_between_members_as_percent_of_their_mean_size": null}}}, {"quantity": "the classical barrier to capturing an electron, in eV, where the level is in the gap and the curves give one under 2.5", "methods_and_checks": ["DFT, in supercells of 120 to 224 sites, with the screened hybrid HSE06, r²SCAN with 1/ε∞ of exact exchange (DD-r²SCAN), the middle-range hybrid HISS and plain r²SCAN. Each has its own band edges and its own curves, along the line between the two charges' minima. A small v is a vacancy. These missed their lab check: half of 16 in HSE06 were 0.12 to 2.3 eV where the measured activation energy is under 0.09, so a high one doesn't show that the real capture is slow."], "members": [{"member": "(+1/0)", "note": "HSE06's, DD-r²SCAN's and r²SCAN's rest on an extended curve."}, {"member": "(0/-1)", "note": "Its own record has further notes.", "HSE06": 0.0, "DD-r²SCAN": 0.02, "HISS": 0.0, "r²SCAN": 0.01}]}, {"quantity": "the classical barrier to capturing a hole, in eV, where the level is in the gap and the curves give one under 2.5", "methods_and_checks": ["DFT, in supercells of 120 to 224 sites, with the screened hybrid HSE06, r²SCAN with 1/ε∞ of exact exchange (DD-r²SCAN), the middle-range hybrid HISS and plain r²SCAN. Each has its own band edges and its own curves, along the line between the two charges' minima. A small v is a vacancy. These missed their lab check: half of 16 in HSE06 were 0.12 to 2.3 eV where the measured activation energy is under 0.09, so a high one doesn't show that the real capture is slow."], "members": [{"member": "(+1/0)", "note": "DD-r²SCAN's and r²SCAN's rest on an extended curve.", "r²SCAN": 0.01}, {"member": "(0/-1)", "note": "Its own record has further notes. HSE06's is 1.5 to 2.4, by where the extension begins. DD-r²SCAN's rests on an extended curve. In HSE06 the range of the hole's barrier includes an extension from a point at which two orbitals seem to mix, which tends to be too high."}]}]}